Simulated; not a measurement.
{"formula": "NiAlIO6", "space_group": "P4_2nm", "property": "magnetic ground state among collinear orders", "method": {"name": "r²SCAN", "program": "dft", "known_error": "On insulators without a U in our tests, it told rightly whether a magnet has a net moment or is an antiferromagnet in 124 of 135, missed measured ordered moments by 0.4 μB on average, and gave an order to 9 of 22 that really have none. Its competing phases and elements may have used any of our builds. Put on one zero, their energies agreed within 0.13 meV per atom in nine of ten, but about one magnetic run in fifty ended in another state."}, "notes": ["The moments are spins alone, and a site's is that within a sphere whose radius is about 0.4 of its atom's shortest bond.", "A label such as O2 counts that element's sites, in the structure's order.", "The values with spin–orbit coupling rest on a further run, with no atom moved and the spins started along c. All the others leave it out."], "caution": "Some of these results are doubtful; see the notes after them.", "structure": {"cell": {"a": 4.525, "c": 8.83}, "sites": [["Ni", "2a", 0, 0, 0], ["Al", "2a", 0, 0, 0.328], ["I", "2a", 0, 0, 0.6648], ["O", "4c", 0.1864, 0.1864, 0.4986], ["O", "4c", 0.1996, 0.1996, 0.8215], ["O", "4c", 0.2039, 0.2039, 0.1725]], "relaxed_in": "r²SCAN", "starting_structure": "a calculated one from the Alexandria database"}, "values": {"magnetic_order": "antiferromagnetic", "kind_of_order_is_decided_in_this_method": true, "net_moment_μB_per_formula_unit": 0.0, "site_moments_μB": {"Ni": [1.64, -1.64], "O2": [0.04, -0.04], "O3": [0.04, -0.04]}, "with_spin_orbit": {"sizes_of_spin_moments_μB": {"Ni": 1.64}}, "without_it_on_the_same_k_points": {"sizes_of_spin_moments_μB": {"Ni": 1.64}}, "list_of_orders": [{"order": "the ground state's order (spins opposed in half of the Ni–Ni pairs at 4.52 Å and half at 5.45 Å)", "energy_meV_per_magnetic_atom": -12.6}, {"order": "parallel spins", "energy_meV_per_magnetic_atom": 0}, {"order": "spins opposed in all of the Ni–Ni pairs at 4.52 Å and half at 5.45 Å", "energy_meV_per_magnetic_atom": 1.5}, {"order": "spins opposed in none of the Ni–Ni pairs at 4.52 Å and half at 5.45 Å", "energy_meV_per_magnetic_atom": 1.8}]}, "ground_state": {"method": "r²SCAN", "program": "dft", "energy_above_hull_meV_per_atom": 0}, "notes_on_the_results": {"notes": ["By their coarse meshes of k-points, the list's energies can be several meV off.", "Spins are opposed in half of the Ni–Ni pairs at 4.52 Å and in half at 5.45 Å. The spins form (100) layers 2.3 Å apart, two up and two down.", "This is the lowest state found from eight collinear starts. The list's distances and energies, per Ni, are from rougher runs with fewer k-points, on the structure relaxed from parallel spins. With the full k-points, and relaxed only where that promised a gain, this state lies 12.6 meV per Ni below parallel spins. Relaxing this order promised next to no gain, so its structure is the one to which the parallel start relaxed. The list leaves out further states, from +3.9 up.", "Without a U, the gap in r²SCAN of a compound with moments on an open d shell can be several times too narrow."]}}